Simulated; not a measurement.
{"material": "amorphous Zn₀.₉Ta₀.₁O₀.₇N₀.₃ on GaN", "family": "amorphous insulators on GaN and silicon carbide", "design": {"channel": "GaN", "host": "Zn", "guest": "Ta", "share": 0.1, "nitrogen": 0.3}, "what": "one periodic stack of amorphous Zn₀.₉Ta₀.₁O₀.₇N₀.₃ and GaN(0001), with two interfaces", "formula": "Ga120Ta7Zn63H18N143O55", "method": "Quenched from the melt with the learned potential PET-MAD, and partly relaxed in r²SCAN with the channel's inner planes held. The barriers use this stack's line-up, HSE06 edges for the channel, and dielectric-dependent PBE0 edges for the vibrating glass. The channel is two mirrored halves, whose backs are capped with hydrogen and face each other across a gap.", "check_against_measurements": {"summary": "Barriers for holes were compared with 18 photoemission values from three groups, mostly of simple oxides on GaN. A change of insulator within one group's values was 0.63 eV off, against 1.03 eV for predicting no change, but among the metal oxides alone it was hardly better than predicting no change. Barriers for electrons failed the same check (1.6 eV off, no better than no change), and oxynitrides, the interface's own dipole and the other properties are unchecked.", "properties": {"barrier for holes": {"bar": "missed, with an error in a change of 0.63 eV, where 0.5 was allowed and predicting no change gives 1.03", "least_change_taken_as_resolved": "0.65 eV"}}, "failed": {"barrier for electrons": "an error in a change of 1.63 eV, against a bar of 0.50 and 1.60 for predicting no change"}}, "known_limit": "Against 12 measured cases on GaN and SiC, ten of this method's conduction edges were within about 0.8 eV, as often high as low. MgO's was about 3 eV too low, and that of an oxide of Al and Ti 1.5 eV too high. So a change in the barrier for electrons between insulators was no better than predicting none.", "caveats": ["By our own rule, a cell is partly crystallised if its cations' strongest Bragg peak is over half a perfect crystal's. Glassy ones have 0.15 to 0.4 of it, and some lie between.", "The hybrid's gaps of these glasses can miss those of real films by about 2 eV either way. Silica's is 9.9 eV against a measured 8.9 (Afanas'ev and Stesmans, 2000), and MgO's barriers on GaN are 2.3 eV for holes and 0.1 for electrons, against a measured 1.2 and 2.8 (Supardan and colleagues, 2019)."], "against_photoemission": "This very pair wasn't compared. In the check's ZnO on GaN, the barrier for holes is 0.71 eV below one group's measured value. Nitrogen moves the valence edge, and this design may miss by another amount.", "quench_ps": 14.4, "partly_crystallised": false, "strongest_bragg_peak_of_the_cations": 0.272, "barriers_ev": {"electrons": -0.649, "holes": 0.092}, "r2scan_gap_at_one_k_point_ev": 1.402, "largest_force_left_ev_angstrom": 0.125, "structure_from_learned_potential": {"lattice_angstrom": [[9.567, 5.524, 0.0], [-9.567, 5.524, 0.0], [0.0, 0.0, 48.286]], "sites_fractional": [["Ga", 0.005, 0.5048, 0.5807], ["Ga", 0.1699, 0.8372, 0.5836], ["Ga", 0.0007, 0.0046, 0.583], ["Ga", 0.169, 0.3361, 0.5797], ["Ga", 0.34, 0.6753, 0.5822], ["Ga", 0.3352, 0.1706, 0.5803], ["Ga", 0.5063, 0.5029, 0.5795], ["Ga", 0.6699, 0.8383, 0.5796], ["Ga", 0.5024, 0.9993, 0.5806], ["Ga", 0.6697, 0.3349, 0.5808], ["Ga", 0.8359, 0.6705, 0.5827], ["Ga", 0.8357, 0.1702, 0.5802], ["N", 0.1719, 0.6716, 0.5685], ["N", 0.3364, 0.0027, 0.5684], ["N", 0.1678, 0.1692, 0.5677], ["N", 0.3373, 0.5051, 0.5684], ["N", 0.5026, 0.8356, 0.567], ["N", 0.504, 0.3355, 0.5674], ["N", 0.6706, 0.671, 0.5676], ["N", 0.8364, 0.0045, 0.5675], ["N", 0.6674, 0.1677, 0.5679], ["N", 0.8361, 0.5026, 0.5682], ["N", 0.0033, 0.8376, 0.5686], ["N", 0.0028, 0.337, 0.5676], ["Ga", 0.1677, 0.668, 0.5278], ["Ga", 0.3331, 0.9995, 0.5277], ["Ga", 0.1661, 0.1661, 0.5273], ["Ga", 0.3339, 0.5012, 0.5275], ["Ga", 0.5, 0.8333, 0.5269], ["Ga", 0.5005, 0.3332, 0.527], ["Ga", 0.668, 0.6675, 0.5272], ["Ga", 0.8345, 0.0006, 0.5273], ["Ga", 0.6665, 0.1666, 0.5272], ["Ga", 0.8338, 0.5009, 0.5276], ["Ga", 0.0007, 0.834, 0.5282], ["Ga", 0.0002, 0.3339, 0.5271], ["N", 0.0, 0.5, 0.514], ["N", 0.1667, 0.8333, 0.514], ["N", 0.0, 0.0, 0.514], ["N", 0.1667, 0.3333, 0.514], ["N", 0.3333, 0.6667, 0.514], ["N", 0.3333, 0.1667, 0.514], ["N", 0.5, 0.5, 0.514], ["N", 0.6667, 0.8333, 0.514], ["N", 0.5, 0.0, 0.514], ["N", 0.6667, 0.3333, 0.514], ["N", 0.8333, 0.6667, 0.514], ["N", 0.8333, 0.1667, 0.514], ["Ga", 0.0, 0.5, 0.4735], ["Ga", 0.1667, 0.8333, 0.4735], ["Ga", 0.0, 0.0, 0.4735], ["Ga", 0.1667, 0.3333, 0.4735], ["Ga", 0.3333, 0.6667, 0.4735], ["Ga", 0.3333, 0.1667, 0.4735], ["Ga", 0.5, 0.5, 0.4735], ["Ga", 0.6667, 0.8333, 0.4735], ["Ga", 0.5, 0.0, 0.4735], ["Ga", 0.6667, 0.3333, 0.4735], ["Ga", 0.8333, 0.6667, 0.4735], ["Ga", 0.8333, 0.1667, 0.4735], ["N", 0.1667, 0.6667, 0.4602], ["N", 0.3333, 1.0, 0.4602], ["N", 0.1667, 0.1667, 0.4602], ["N", 0.3333, 0.5, 0.4602], ["N", 0.5, 0.8333, 0.4602], ["N", 0.5, 0.3333, 0.4602], ["N", 0.6667, 0.6667, 0.4602], ["N", 0.8333, 1.0, 0.4602], ["N", 0.6667, 0.1667, 0.4602], ["N", 0.8333, 0.5, 0.4602], ["N", 0.0, 0.8333, 0.4602], ["N", 1.0, 0.3333, 0.4602], ["Ga", 0.1667, 0.6667, 0.4197], ["Ga", 0.3333, 1.0, 0.4197], ["Ga", 0.1667, 0.1667, 0.4197], ["Ga", 0.3333, 0.5, 0.4197], ["Ga", 0.5, 0.8333, 0.4197], ["Ga", 0.5, 0.3333, 0.4197], ["Ga", 0.6667, 0.6667, 0.4197], ["Ga", 0.8333, 1.0, 0.4197], ["Ga", 0.6667, 0.1667, 0.4197], ["Ga", 0.8333, 0.5, 0.4197], ["Ga", 0.0, 0.8333, 0.4197], ["Ga", 1.0, 0.3333, 0.4197], ["N", 0.0, 0.5, 0.4065], ["N", 0.1667, 0.8333, 0.4065], ["N", 0.0, 0.0, 0.4065], ["N", 0.1667, 0.3333, 0.4065], ["N", 0.3333, 0.6667, 0.4065], ["N", 0.3333, 0.1667, 0.4065], ["N", 0.5, 0.5, 0.4065], ["N", 0.6667, 0.8333, 0.4065], ["N", 0.5, 0.0, 0.4065], ["N", 0.6667, 0.3333, 0.4065], ["N", 0.8333, 0.6667, 0.4065], ["N", 0.8333, 0.1667, 0.4065], ["Ga", 0.0, 0.5, 0.3659], ["Ga", 0.1667, 0.8333, 0.3659], ["Ga", 0.0, 0.0, 0.3659], ["Ga", 0.1667, 0.3333, 0.3659], ["Ga", 0.3333, 0.6667, 0.3659], ["Ga", 0.3333, 0.1667, 0.3659], ["Ga", 0.5, 0.5, 0.3659], ["Ga", 0.6667, 0.8333, 0.3659], ["Ga", 0.5, 0.0, 0.3659], ["Ga", 0.6667, 0.3333, 0.3659], ["Ga", 0.8333, 0.6667, 0.3659], ["Ga", 0.8333, 0.1667, 0.3659], ["N", 0.1667, 0.6667, 0.3527], ["N", 0.3333, 1.0, 0.3527], ["N", 0.1667, 0.1667, 0.3527], ["N", 0.3333, 0.5, 0.3527], ["N", 0.5, 0.8333, 0.3527], ["N", 0.5, 0.3333, 0.3527], ["N", 0.6667, 0.6667, 0.3527], ["N", 0.8333, 1.0, 0.3527], ["N", 0.6667, 0.1667, 0.3527], ["N", 0.8333, 0.5, 0.3527], ["N", 0.0, 0.8333, 0.3527], ["N", 1.0, 0.3333, 0.3527], ["H", 0.3333, 1.0, 0.3315], ["H", 0.1667, 0.1667, 0.3315], ["H", 0.3333, 0.5, 0.3315], ["H", 0.5, 0.8333, 0.3315], ["H", 0.6667, 0.6667, 0.3315], ["H", 0.6667, 0.1667, 0.3315], ["H", 0.8333, 0.5, 0.3315], ["H", 0.0, 0.8333, 0.3315], ["H", 1.0, 0.3333, 0.3315], ["Ga", 0.9967, 0.4967, 0.0006], ["Ga", 0.1633, 0.8299, 0.0025], ["Ga", 0.0001, 0.0008, 0.001], ["Ga", 0.1664, 0.3319, 0.9994], ["Ga", 0.3286, 0.6626, 0.9992], ["Ga", 0.3308, 0.166, 0.0013], ["Ga", 0.4991, 0.5016, 0.9991], ["Ga", 0.6639, 0.8311, 0.0003], ["Ga", 0.4977, 0.9986, 0.9994], ["Ga", 0.6634, 0.3322, 0.9959], ["Ga", 0.8298, 0.668, 0.9996], ["Ga", 0.8324, 0.1644, 0.9993], ["N", 0.1634, 0.6624, 0.014], ["N", 0.3329, 0.9991, 0.0136], ["N", 0.1654, 0.1671, 0.0142], ["N", 0.3316, 0.4984, 0.0135], ["N", 0.4963, 0.8317, 0.0126], ["N", 0.501, 0.3341, 0.0119], ["N", 0.6641, 0.6662, 0.0139], ["N", 0.8308, 0.9986, 0.0132], ["N", 0.6652, 0.1676, 0.0114], ["N", 0.828, 0.4974, 0.012], ["N", 0.9969, 0.8325, 0.014], ["N", 0.9981, 0.3302, 0.013], ["Ga", 0.1667, 0.6656, 0.0541], ["Ga", 0.3338, 0.0001, 0.054], ["Ga", 0.1666, 0.1672, 0.0541], ["Ga", 0.3333, 0.4998, 0.0535], ["Ga", 0.4993, 0.8329, 0.0534], ["Ga", 0.5013, 0.3343, 0.053], ["Ga", 0.6663, 0.6665, 0.0538], ["Ga", 0.8329, 0.9999, 0.0537], ["Ga", 0.6667, 0.1676, 0.0528], ["Ga", 0.832, 0.4993, 0.053], ["Ga", 0.9991, 0.833, 0.0541], ["Ga", 0.0002, 0.3328, 0.0535], ["N", 0.0, 0.5, 0.067], ["N", 0.1667, 0.8333, 0.067], ["N", 0.0, 0.0, 0.067], ["N", 0.1667, 0.3333, 0.067], ["N", 0.3333, 0.6667, 0.067], ["N", 0.3333, 0.1667, 0.067], ["N", 0.5, 0.5, 0.067], ["N", 0.6667, 0.8333, 0.067], ["N", 0.5, 0.0, 0.067], ["N", 0.6667, 0.3333, 0.067], ["N", 0.8333, 0.6667, 0.067], ["N", 0.8333, 0.1667, 0.067], ["Ga", 0.0, 0.5, 0.1076], ["Ga", 0.1667, 0.8333, 0.1076], ["Ga", 0.0, 0.0, 0.1076], ["Ga", 0.1667, 0.3333, 0.1076], ["Ga", 0.3333, 0.6667, 0.1076], ["Ga", 0.3333, 0.1667, 0.1076], ["Ga", 0.5, 0.5, 0.1076], ["Ga", 0.6667, 0.8333, 0.1076], ["Ga", 0.5, 0.0, 0.1076], ["Ga", 0.6667, 0.3333, 0.1076], ["Ga", 0.8333, 0.6667, 0.1076], ["Ga", 0.8333, 0.1667, 0.1076], ["N", 0.1667, 0.6667, 0.1208], ["N", 0.3333, 1.0, 0.1208], ["N", 0.1667, 0.1667, 0.1208], ["N", 0.3333, 0.5, 0.1208], ["N", 0.5, 0.8333, 0.1208], ["N", 0.5, 0.3333, 0.1208], ["N", 0.6667, 0.6667, 0.1208], ["N", 0.8333, 1.0, 0.1208], ["N", 0.6667, 0.1667, 0.1208], ["N", 0.8333, 0.5, 0.1208], ["N", 0.0, 0.8333, 0.1208], ["N", 1.0, 0.3333, 0.1208], ["Ga", 0.1667, 0.6667, 0.1614], ["Ga", 0.3333, 1.0, 0.1614], ["Ga", 0.1667, 0.1667, 0.1614], ["Ga", 0.3333, 0.5, 0.1614], ["Ga", 0.5, 0.8333, 0.1614], ["Ga", 0.5, 0.3333, 0.1614], ["Ga", 0.6667, 0.6667, 0.1614], ["Ga", 0.8333, 1.0, 0.1614], ["Ga", 0.6667, 0.1667, 0.1614], ["Ga", 0.8333, 0.5, 0.1614], ["Ga", 0.0, 0.8333, 0.1614], ["Ga", 1.0, 0.3333, 0.1614], ["N", 0.0, 0.5, 0.1746], ["N", 0.1667, 0.8333, 0.1746], ["N", 0.0, 0.0, 0.1746], ["N", 0.1667, 0.3333, 0.1746], ["N", 0.3333, 0.6667, 0.1746], ["N", 0.3333, 0.1667, 0.1746], ["N", 0.5, 0.5, 0.1746], ["N", 0.6667, 0.8333, 0.1746], ["N", 0.5, 0.0, 0.1746], ["N", 0.6667, 0.3333, 0.1746], ["N", 0.8333, 0.6667, 0.1746], ["N", 0.8333, 0.1667, 0.1746], ["Ga", 0.0, 0.5, 0.2152], ["Ga", 0.1667, 0.8333, 0.2152], ["Ga", 0.0, 0.0, 0.2152], ["Ga", 0.1667, 0.3333, 0.2152], ["Ga", 0.3333, 0.6667, 0.2152], ["Ga", 0.3333, 0.1667, 0.2152], ["Ga", 0.5, 0.5, 0.2152], ["Ga", 0.6667, 0.8333, 0.2152], ["Ga", 0.5, 0.0, 0.2152], ["Ga", 0.6667, 0.3333, 0.2152], ["Ga", 0.8333, 0.6667, 0.2152], ["Ga", 0.8333, 0.1667, 0.2152], ["N", 0.1667, 0.6667, 0.2284], ["N", 0.3333, 1.0, 0.2284], ["N", 0.1667, 0.1667, 0.2284], ["N", 0.3333, 0.5, 0.2284], ["N", 0.5, 0.8333, 0.2284], ["N", 0.5, 0.3333, 0.2284], ["N", 0.6667, 0.6667, 0.2284], ["N", 0.8333, 1.0, 0.2284], ["N", 0.6667, 0.1667, 0.2284], ["N", 0.8333, 0.5, 0.2284], ["N", 0.0, 0.8333, 0.2284], ["N", 1.0, 0.3333, 0.2284], ["H", 0.3333, 1.0, 0.2495], ["H", 0.1667, 0.1667, 0.2495], ["H", 0.3333, 0.5, 0.2495], ["H", 0.5, 0.8333, 0.2495], ["H", 0.6667, 0.6667, 0.2495], ["H", 0.6667, 0.1667, 0.2495], ["H", 0.8333, 0.5, 0.2495], ["H", 0.0, 0.8333, 0.2495], ["H", 1.0, 0.3333, 0.2495], ["N", 0.5063, 0.5277, 0.9601], ["Zn", 0.3479, 0.5115, 0.6284], ["Zn", 0.2371, 0.7294, 0.7735], ["Zn", 0.6767, 0.6746, 0.6365], ["Zn", 0.3164, 0.2032, 0.7433], ["O", 0.6679, 0.847, 0.6183], ["O", 0.2187, 0.246, 0.6732], ["Ta", 0.531, 0.5744, 0.6953], ["O", 0.9528, 0.5756, 0.8565], ["Zn", 0.9369, 0.5602, 0.7993], ["O", 0.8339, 0.1596, 0.9603], ["O", 0.9182, 0.8936, 0.755], ["Zn", 0.244, 0.4234, 0.7385], ["Zn", 0.0676, 0.1626, 0.7013], ["O", 0.5126, 0.9825, 0.854], ["N", 0.821, 0.677, 0.9603], ["Zn", 0.6595, 0.1581, 0.6366], ["O", 0.0268, 0.1448, 0.9148], ["Zn", 0.7048, 0.0917, 0.8715], ["O", 0.6978, 0.0193, 0.6624], ["Ta", 0.3335, 0.5005, 0.9409], ["O", 0.988, 0.4875, 0.962], ["Zn", 0.2228, 0.9808, 0.8258], ["N", 0.526, 0.4155, 0.6777], ["Zn", 0.1551, 0.6615, 0.945], ["O", 0.7853, 0.4652, 0.7583], ["N", 0.271, 0.8345, 0.8097], ["N", 0.7485, 0.7449, 0.854], ["N", 0.174, 0.3298, 0.9595], ["O", 0.1269, 0.2896, 0.8558], ["Zn", 0.8018, 0.8938, 0.879], ["Zn", 0.4654, 0.0108, 0.8968], ["Zn", 0.2102, 0.8895, 0.7208], ["O", 0.7275, 0.2474, 0.8449], ["Zn", 0.1075, 0.3785, 0.7868], ["O", 0.247, 0.5523, 0.7666], ["N", 0.023, 0.7556, 0.7104], ["O", 0.4691, 0.1409, 0.6611], ["Zn", 0.9965, 0.8372, 0.7858], ["N", 0.3629, 0.6902, 0.6229], ["Ta", 0.521, 0.833, 0.6459], ["O", 0.9168, 0.334, 0.9073], ["O", 0.2343, 0.4911, 0.9062], ["N", 0.3036, 0.6605, 0.8525], ["Zn", 0.0027, 0.8421, 0.6309], ["N", 0.6811, 0.9408, 0.7391], ["O", 0.0024, 0.2891, 0.6753], ["Zn", 0.4913, 0.8279, 0.9438], ["Zn", 0.3623, 0.2973, 0.8094], ["O", 0.8037, 0.845, 0.9163], ["Zn", 0.7715, 0.0808, 0.7699], ["O", 0.5018, 0.6777, 0.9166], ["O", 0.8713, 0.6836, 0.8094], ["Zn", 0.9189, 0.7328, 0.8506], ["Zn", 0.1949, 0.4308, 0.6809], ["Zn", 0.9365, 0.8662, 0.7143], ["O", 0.5148, 0.7875, 0.8041], ["Zn", 0.8445, 0.2814, 0.6893], ["N", 0.1748, 0.8407, 0.6235], ["O", 0.4558, 0.3056, 0.7707], ["O", 0.0084, 0.0103, 0.9627], ["Zn", 0.3277, 0.7093, 0.7035], ["O", 0.1221, 0.8615, 0.8577], ["O", 0.6116, 0.6353, 0.7812], ["Zn", 0.9991, 0.1134, 0.828], ["Zn", 0.1646, 0.1692, 0.6362], ["O", 0.5081, 0.4988, 0.6186], ["Zn", 0.1848, 0.6804, 0.6368], ["N", 0.6775, 0.2261, 0.7081], ["N", 0.4001, 0.1609, 0.8256], ["Ta", 0.4147, 0.8263, 0.83], ["O", 0.3235, 0.8326, 0.909], ["Zn", 0.4201, 0.5987, 0.7884], ["Zn", 0.5091, 0.0619, 0.6942], ["Zn", 0.8622, 0.2714, 0.8183], ["O", 0.67, 0.3293, 0.6201], ["Zn", 0.3363, 0.0068, 0.6355], ["Zn", 0.6978, 0.6927, 0.8167], ["Zn", 0.8461, 0.0187, 0.6391], ["Zn", 0.1475, 0.8358, 0.8963], ["N", 0.3374, 0.3162, 0.917], ["N", 0.9988, 0.0114, 0.6226], ["Ta", 0.6659, 0.6708, 0.938], ["O", 0.3148, 0.1513, 0.9633], ["O", 0.8623, 0.0689, 0.8596], ["Zn", 0.6216, 0.487, 0.7617], ["Zn", 0.8427, 0.0036, 0.9414], ["Zn", 0.9545, 0.5016, 0.8908], ["Zn", 0.7037, 0.7906, 0.753], ["Zn", 0.0147, 0.623, 0.6853], ["Zn", 0.4978, 0.1505, 0.7942], ["O", 0.5847, 0.4252, 0.8498], ["Zn", 0.0024, 0.3376, 0.6352], ["O", 0.0871, 0.0249, 0.8053], ["O", 0.6547, 0.6229, 0.726], ["N", 0.8328, 0.6688, 0.6222], ["Zn", 0.2069, 0.4721, 0.8389], ["N", 0.5819, 0.715, 0.6671], ["Zn", 0.69, 0.2687, 0.7468], ["O", 0.157, 0.8226, 0.9644], ["Zn", 0.7338, 0.976, 0.7011], ["N", 0.3164, 0.6512, 0.9595], ["O", 0.8506, 0.4602, 0.6728], ["O", 0.8362, 0.1826, 0.6188], ["N", 0.3472, 0.5382, 0.7071], ["Zn", 0.2515, 0.3362, 0.8856], ["Zn", 0.3165, 0.9837, 0.9474], ["O", 0.6507, 0.0353, 0.9098], ["Ta", 0.5548, 0.2468, 0.8537], ["O", 0.329, 0.82, 0.7364], ["Zn", 0.9272, 0.6235, 0.7397], ["Zn", 0.0287, 0.0949, 0.7683], ["N", 0.1528, 0.2227, 0.7388], ["Zn", 0.9987, 0.8348, 0.9458], ["Zn", 0.3524, 0.6832, 0.8918], ["N", 0.6121, 0.1171, 0.7725], ["Zn", 0.8399, 0.5078, 0.6342], ["O", 0.1671, 0.9871, 0.9213], ["O", 0.027, 0.4613, 0.8126], ["Zn", 0.5153, 0.9499, 0.7492], ["O", 0.1717, 0.6042, 0.6751], ["Zn", 0.6771, 0.1641, 0.9401], ["O", 0.2946, 0.4213, 0.808], ["Zn", 0.3664, 0.2155, 0.685], ["Zn", 0.1393, 0.6896, 0.8431], ["O", 0.3378, 0.1821, 0.6187], ["O", 0.6643, 0.5316, 0.9119], ["Zn", 0.8417, 0.5205, 0.9454], ["O", 0.9102, 0.9867, 0.6913], ["N", 0.5135, 0.2017, 0.8912], ["O", 0.6638, 0.8344, 0.9615], ["O", 0.3426, 0.0853, 0.716], ["Zn", 0.6638, 0.3759, 0.6906], ["Zn", 0.5232, 0.3291, 0.9212], ["Ta", 0.1811, 0.1651, 0.9366], ["N", 0.9403, 0.1846, 0.7932], ["O", 0.0529, 0.704, 0.7704], ["O", 0.0178, 0.6581, 0.9172], ["O", 0.174, 0.3465, 0.6194], ["Zn", 0.9749, 0.2294, 0.8852], ["O", 0.4324, 0.8697, 0.6774], ["O", 0.0118, 0.5054, 0.6198], ["Zn", 0.5075, 0.3345, 0.6375], ["Zn", 0.6613, 0.5794, 0.8748], ["Zn", 0.001, 0.3303, 0.9436], ["O", 0.6691, 0.3298, 0.9551], ["O", 0.4935, 0.9985, 0.9599], ["O", 0.509, 0.9842, 0.6198]]}, "structure_after_r2scan": {"lattice_angstrom": [[9.567, 5.524, 0.0], [-9.567, 5.524, 0.0], [0.0, 0.0, 48.286]], "sites_fractional": [["Ga", 0.0053, 0.5047, 0.581], ["Ga", 0.1703, 0.8377, 0.5838], ["Ga", 0.0009, 0.0048, 0.5831], ["Ga", 0.1686, 0.3365, 0.5802], ["Ga", 0.3401, 0.6755, 0.5821], ["Ga", 0.3358, 0.1715, 0.5805], ["Ga", 0.5059, 0.5034, 0.5796], ["Ga", 0.6702, 0.8389, 0.5798], ["Ga", 0.503, 0.9998, 0.5806], ["Ga", 0.6698, 0.3354, 0.5807], ["Ga", 0.8361, 0.6706, 0.5829], ["Ga", 0.8361, 0.1712, 0.5806], ["N", 0.1719, 0.672, 0.5686], ["N", 0.337, 0.0034, 0.5685], ["N", 0.1684, 0.1701, 0.5678], ["N", 0.337, 0.5051, 0.5683], ["N", 0.5032, 0.8362, 0.5669], ["N", 0.5042, 0.3363, 0.5674], ["N", 0.6709, 0.6716, 0.5677], ["N", 0.8365, 0.0053, 0.5676], ["N", 0.668, 0.1683, 0.5678], ["N", 0.8368, 0.5032, 0.5683], ["N", 0.0036, 0.8377, 0.5687], ["N", 0.003, 0.3374, 0.5676], ["Ga", 0.1676, 0.668, 0.5279], ["Ga", 0.3331, 0.9997, 0.5278], ["Ga", 0.1662, 0.1664, 0.5274], ["Ga", 0.3337, 0.5011, 0.5275], ["Ga", 0.5001, 0.8334, 0.5269], ["Ga", 0.5005, 0.3334, 0.527], ["Ga", 0.6681, 0.6676, 0.5273], ["Ga", 0.8345, 0.0008, 0.5274], ["Ga", 0.6667, 0.1667, 0.5273], ["Ga", 0.834, 0.501, 0.5277], ["Ga", 0.0007, 0.834, 0.5283], ["Ga", 0.0003, 0.334, 0.5272], ["N", 0.0, 0.5, 0.514], ["N", 0.1667, 0.8333, 0.514], ["N", 0.0, 0.0, 0.514], ["N", 0.1667, 0.3333, 0.514], ["N", 0.3333, 0.6667, 0.514], ["N", 0.3333, 0.1667, 0.514], ["N", 0.5, 0.5, 0.514], ["N", 0.6667, 0.8333, 0.514], ["N", 0.5, 0.0, 0.514], ["N", 0.6667, 0.3333, 0.514], ["N", 0.8333, 0.6667, 0.514], ["N", 0.8333, 0.1667, 0.514], ["Ga", 0.0, 0.5, 0.4735], ["Ga", 0.1667, 0.8333, 0.4735], ["Ga", 0.0, 0.0, 0.4735], ["Ga", 0.1667, 0.3333, 0.4735], ["Ga", 0.3333, 0.6667, 0.4735], ["Ga", 0.3333, 0.1667, 0.4735], ["Ga", 0.5, 0.5, 0.4735], ["Ga", 0.6667, 0.8333, 0.4735], ["Ga", 0.5, 0.0, 0.4735], ["Ga", 0.6667, 0.3333, 0.4735], ["Ga", 0.8333, 0.6667, 0.4735], ["Ga", 0.8333, 0.1667, 0.4735], ["N", 0.1667, 0.6667, 0.4602], ["N", 0.3333, 1.0, 0.4602], ["N", 0.1667, 0.1667, 0.4602], ["N", 0.3333, 0.5, 0.4602], ["N", 0.5, 0.8333, 0.4602], ["N", 0.5, 0.3333, 0.4602], ["N", 0.6667, 0.6667, 0.4602], ["N", 0.8333, 1.0, 0.4602], ["N", 0.6667, 0.1667, 0.4602], ["N", 0.8333, 0.5, 0.4602], ["N", 0.0, 0.8333, 0.4602], ["N", 1.0, 0.3333, 0.4602], ["Ga", 0.1667, 0.6667, 0.4197], ["Ga", 0.3333, 1.0, 0.4197], ["Ga", 0.1667, 0.1667, 0.4197], ["Ga", 0.3333, 0.5, 0.4197], ["Ga", 0.5, 0.8333, 0.4197], ["Ga", 0.5, 0.3333, 0.4197], ["Ga", 0.6667, 0.6667, 0.4197], ["Ga", 0.8333, 1.0, 0.4197], ["Ga", 0.6667, 0.1667, 0.4197], ["Ga", 0.8333, 0.5, 0.4197], ["Ga", 0.0, 0.8333, 0.4197], ["Ga", 1.0, 0.3333, 0.4197], ["N", 0.0, 0.5, 0.4065], ["N", 0.1667, 0.8333, 0.4065], ["N", 0.0, 0.0, 0.4065], ["N", 0.1667, 0.3333, 0.4065], ["N", 0.3333, 0.6667, 0.4065], ["N", 0.3333, 0.1667, 0.4065], ["N", 0.5, 0.5, 0.4065], ["N", 0.6667, 0.8333, 0.4065], ["N", 0.5, 0.0, 0.4065], ["N", 0.6667, 0.3333, 0.4065], ["N", 0.8333, 0.6667, 0.4065], ["N", 0.8333, 0.1667, 0.4065], ["Ga", 0.0, 0.5, 0.3659], ["Ga", 0.1667, 0.8333, 0.3659], ["Ga", 0.0, 0.0, 0.3659], ["Ga", 0.1667, 0.3333, 0.3659], ["Ga", 0.3333, 0.6667, 0.3659], ["Ga", 0.3333, 0.1667, 0.3659], ["Ga", 0.5, 0.5, 0.3659], ["Ga", 0.6667, 0.8333, 0.3659], ["Ga", 0.5, 0.0, 0.3659], ["Ga", 0.6667, 0.3333, 0.3659], ["Ga", 0.8333, 0.6667, 0.3659], ["Ga", 0.8333, 0.1667, 0.3659], ["N", 0.1667, 0.6667, 0.3527], ["N", 0.3333, 1.0, 0.3527], ["N", 0.1667, 0.1667, 0.3527], ["N", 0.3333, 0.5, 0.3527], ["N", 0.5, 0.8333, 0.3527], ["N", 0.5, 0.3333, 0.3527], ["N", 0.6667, 0.6667, 0.3527], ["N", 0.8333, 1.0, 0.3527], ["N", 0.6667, 0.1667, 0.3527], ["N", 0.8333, 0.5, 0.3527], ["N", 0.0, 0.8333, 0.3527], ["N", 1.0, 0.3333, 0.3527], ["H", 0.3333, 1.0, 0.3315], ["H", 0.1667, 0.1667, 0.3315], ["H", 0.3333, 0.5, 0.3315], ["H", 0.5, 0.8333, 0.3315], ["H", 0.6667, 0.6667, 0.3315], ["H", 0.6667, 0.1667, 0.3315], ["H", 0.8333, 0.5, 0.3315], ["H", 0.0, 0.8333, 0.3315], ["H", 1.0, 0.3333, 0.3315], ["Ga", 0.9958, 0.4952, 0.0009], ["Ga", 0.1629, 0.8289, 0.0024], ["Ga", 0.9999, 0.999, 0.0008], ["Ga", 0.1662, 0.33, 0.9993], ["Ga", 0.3275, 0.6607, 0.999], ["Ga", 0.3297, 0.1634, 0.0014], ["Ga", 0.4988, 0.501, 0.9989], ["Ga", 0.6637, 0.83, 0.0001], ["Ga", 0.4969, 0.9963, 0.9993], ["Ga", 0.6618, 0.3293, 0.9963], ["Ga", 0.829, 0.6672, 0.9998], ["Ga", 0.832, 0.1626, 0.9995], ["N", 0.1629, 0.6613, 0.0139], ["N", 0.3328, 0.9973, 0.0137], ["N", 0.1648, 0.1653, 0.0141], ["N", 0.3313, 0.4971, 0.0134], ["N", 0.4959, 0.83, 0.0125], ["N", 0.4998, 0.3326, 0.0118], ["N", 0.6634, 0.6653, 0.0139], ["N", 0.8309, 0.9971, 0.0131], ["N", 0.6645, 0.1655, 0.0115], ["N", 0.8269, 0.4958, 0.0121], ["N", 0.9968, 0.8314, 0.014], ["N", 0.9981, 0.329, 0.013], ["Ga", 0.1667, 0.6656, 0.054], ["Ga", 0.3339, 0.9999, 0.054], ["Ga", 0.1663, 0.167, 0.054], ["Ga", 0.3332, 0.4997, 0.0534], ["Ga", 0.4992, 0.8327, 0.0533], ["Ga", 0.5011, 0.3342, 0.0529], ["Ga", 0.6661, 0.6665, 0.0538], ["Ga", 0.8329, 0.9996, 0.0536], ["Ga", 0.6664, 0.1672, 0.0528], ["Ga", 0.8318, 0.4992, 0.053], ["Ga", 0.9991, 0.833, 0.054], ["Ga", 0.0003, 0.3326, 0.0535], ["N", 0.0, 0.5, 0.067], ["N", 0.1667, 0.8333, 0.067], ["N", 0.0, 0.0, 0.067], ["N", 0.1667, 0.3333, 0.067], ["N", 0.3333, 0.6667, 0.067], ["N", 0.3333, 0.1667, 0.067], ["N", 0.5, 0.5, 0.067], ["N", 0.6667, 0.8333, 0.067], ["N", 0.5, 0.0, 0.067], ["N", 0.6667, 0.3333, 0.067], ["N", 0.8333, 0.6667, 0.067], ["N", 0.8333, 0.1667, 0.067], ["Ga", 0.0, 0.5, 0.1076], ["Ga", 0.1667, 0.8333, 0.1076], ["Ga", 0.0, 0.0, 0.1076], ["Ga", 0.1667, 0.3333, 0.1076], ["Ga", 0.3333, 0.6667, 0.1076], ["Ga", 0.3333, 0.1667, 0.1076], ["Ga", 0.5, 0.5, 0.1076], ["Ga", 0.6667, 0.8333, 0.1076], ["Ga", 0.5, 0.0, 0.1076], ["Ga", 0.6667, 0.3333, 0.1076], ["Ga", 0.8333, 0.6667, 0.1076], ["Ga", 0.8333, 0.1667, 0.1076], ["N", 0.1667, 0.6667, 0.1208], ["N", 0.3333, 1.0, 0.1208], ["N", 0.1667, 0.1667, 0.1208], ["N", 0.3333, 0.5, 0.1208], ["N", 0.5, 0.8333, 0.1208], ["N", 0.5, 0.3333, 0.1208], ["N", 0.6667, 0.6667, 0.1208], ["N", 0.8333, 1.0, 0.1208], ["N", 0.6667, 0.1667, 0.1208], ["N", 0.8333, 0.5, 0.1208], ["N", 0.0, 0.8333, 0.1208], ["N", 1.0, 0.3333, 0.1208], ["Ga", 0.1667, 0.6667, 0.1614], ["Ga", 0.3333, 1.0, 0.1614], ["Ga", 0.1667, 0.1667, 0.1614], ["Ga", 0.3333, 0.5, 0.1614], ["Ga", 0.5, 0.8333, 0.1614], ["Ga", 0.5, 0.3333, 0.1614], ["Ga", 0.6667, 0.6667, 0.1614], ["Ga", 0.8333, 1.0, 0.1614], ["Ga", 0.6667, 0.1667, 0.1614], ["Ga", 0.8333, 0.5, 0.1614], ["Ga", 0.0, 0.8333, 0.1614], ["Ga", 1.0, 0.3333, 0.1614], ["N", 0.0, 0.5, 0.1746], ["N", 0.1667, 0.8333, 0.1746], ["N", 0.0, 0.0, 0.1746], ["N", 0.1667, 0.3333, 0.1746], ["N", 0.3333, 0.6667, 0.1746], ["N", 0.3333, 0.1667, 0.1746], ["N", 0.5, 0.5, 0.1746], ["N", 0.6667, 0.8333, 0.1746], ["N", 0.5, 0.0, 0.1746], ["N", 0.6667, 0.3333, 0.1746], ["N", 0.8333, 0.6667, 0.1746], ["N", 0.8333, 0.1667, 0.1746], ["Ga", 0.0, 0.5, 0.2152], ["Ga", 0.1667, 0.8333, 0.2152], ["Ga", 0.0, 0.0, 0.2152], ["Ga", 0.1667, 0.3333, 0.2152], ["Ga", 0.3333, 0.6667, 0.2152], ["Ga", 0.3333, 0.1667, 0.2152], ["Ga", 0.5, 0.5, 0.2152], ["Ga", 0.6667, 0.8333, 0.2152], ["Ga", 0.5, 0.0, 0.2152], ["Ga", 0.6667, 0.3333, 0.2152], ["Ga", 0.8333, 0.6667, 0.2152], ["Ga", 0.8333, 0.1667, 0.2152], ["N", 0.1667, 0.6667, 0.2284], ["N", 0.3333, 1.0, 0.2284], ["N", 0.1667, 0.1667, 0.2284], ["N", 0.3333, 0.5, 0.2284], ["N", 0.5, 0.8333, 0.2284], ["N", 0.5, 0.3333, 0.2284], ["N", 0.6667, 0.6667, 0.2284], ["N", 0.8333, 1.0, 0.2284], ["N", 0.6667, 0.1667, 0.2284], ["N", 0.8333, 0.5, 0.2284], ["N", 0.0, 0.8333, 0.2284], ["N", 1.0, 0.3333, 0.2284], ["H", 0.3333, 1.0, 0.2495], ["H", 0.1667, 0.1667, 0.2495], ["H", 0.3333, 0.5, 0.2495], ["H", 0.5, 0.8333, 0.2495], ["H", 0.6667, 0.6667, 0.2495], ["H", 0.6667, 0.1667, 0.2495], ["H", 0.8333, 0.5, 0.2495], ["H", 0.0, 0.8333, 0.2495], ["H", 1.0, 0.3333, 0.2495], ["N", 0.5055, 0.5265, 0.9598], ["Zn", 0.3467, 0.5123, 0.629], ["Zn", 0.246, 0.7382, 0.7726], ["Zn", 0.6776, 0.6766, 0.6364], ["Zn", 0.3174, 0.2037, 0.7414], ["O", 0.6693, 0.8482, 0.6183], ["O", 0.2181, 0.2453, 0.673], ["Ta", 0.5367, 0.5759, 0.6951], ["O", 0.909, 0.5512, 0.8598], ["Zn", 0.9157, 0.5515, 0.7942], ["O", 0.8339, 0.1565, 0.9606], ["O", 0.9243, 0.8951, 0.7541], ["Zn", 0.2468, 0.4225, 0.7395], ["Zn", 0.0647, 0.1561, 0.7013], ["O", 0.5135, 0.9576, 0.856], ["N", 0.8182, 0.6732, 0.9605], ["Zn", 0.6594, 0.1604, 0.637], ["O", 0.028, 0.1392, 0.9144], ["Zn", 0.7074, 0.0937, 0.8713], ["O", 0.6988, 0.0203, 0.6624], ["Ta", 0.3314, 0.4942, 0.9407], ["O", 0.9855, 0.4842, 0.9623], ["Zn", 0.221, 0.9701, 0.8266], ["N", 0.5268, 0.4148, 0.6776], ["Zn", 0.1534, 0.6579, 0.9451], ["O", 0.7924, 0.4702, 0.7584], ["N", 0.325, 0.871, 0.8044], ["N", 0.7507, 0.749, 0.8538], ["N", 0.1734, 0.326, 0.9594], ["O", 0.1383, 0.2828, 0.856], ["Zn", 0.8058, 0.8978, 0.8789], ["Zn", 0.4666, 0.0041, 0.8963], ["Zn", 0.2123, 0.8861, 0.7193], ["O", 0.7167, 0.2385, 0.8439], ["Zn", 0.1064, 0.3865, 0.789], ["O", 0.2476, 0.5524, 0.7677], ["N", 0.0265, 0.7514, 0.7085], ["O", 0.4744, 0.1418, 0.661], ["Zn", 0.995, 0.8368, 0.786], ["N", 0.3641, 0.6917, 0.6225], ["Ta", 0.5207, 0.8343, 0.6457], ["O", 0.9175, 0.3289, 0.908], ["O", 0.2394, 0.4822, 0.905], ["N", 0.2773, 0.6438, 0.8514], ["Zn", 0.0041, 0.8427, 0.6314], ["N", 0.687, 0.9435, 0.7382], ["O", 0.0009, 0.2872, 0.6768], ["Zn", 0.4897, 0.8215, 0.9433], ["Zn", 0.3757, 0.2874, 0.8046], ["O", 0.8052, 0.8422, 0.9162], ["Zn", 0.7807, 0.0837, 0.769], ["O", 0.5021, 0.6747, 0.9159], ["O", 0.8634, 0.6807, 0.8084], ["Zn", 0.9153, 0.7278, 0.8488], ["Zn", 0.1982, 0.4247, 0.6819], ["Zn", 0.936, 0.8591, 0.7137], ["O", 0.523, 0.758, 0.8114], ["Zn", 0.8413, 0.2739, 0.6915], ["N", 0.177, 0.8418, 0.6238], ["O", 0.4614, 0.3172, 0.7667], ["O", 0.0078, 0.0049, 0.9624], ["Zn", 0.3316, 0.7064, 0.7032], ["O", 0.1211, 0.8282, 0.8546], ["O", 0.615, 0.6397, 0.7791], ["Zn", 0.0033, 0.1155, 0.828], ["Zn", 0.165, 0.1701, 0.6359], ["O", 0.5076, 0.5011, 0.6185], ["Zn", 0.1863, 0.6803, 0.637], ["N", 0.6746, 0.2256, 0.7102], ["N", 0.3978, 0.1524, 0.8263], ["Ta", 0.4137, 0.8115, 0.831], ["O", 0.3223, 0.8261, 0.9086], ["Zn", 0.4227, 0.5904, 0.7869], ["Zn", 0.5098, 0.0616, 0.6946], ["Zn", 0.8504, 0.2663, 0.8166], ["O", 0.6697, 0.3303, 0.6198], ["Zn", 0.339, 0.0086, 0.6355], ["Zn", 0.6922, 0.7029, 0.8163], ["Zn", 0.8466, 0.02, 0.6389], ["Zn", 0.1479, 0.8279, 0.8944], ["N", 0.3415, 0.3091, 0.9183], ["N", 0.9991, 0.0117, 0.6225], ["Ta", 0.6664, 0.6682, 0.9372], ["O", 0.3088, 0.1411, 0.9638], ["O", 0.8681, 0.0752, 0.8597], ["Zn", 0.6285, 0.495, 0.7596], ["Zn", 0.8425, 0.001, 0.9411], ["Zn", 0.9342, 0.4936, 0.8942], ["Zn", 0.711, 0.7945, 0.7521], ["Zn", 0.0139, 0.6122, 0.6843], ["Zn", 0.4781, 0.0808, 0.7992], ["O", 0.5665, 0.4247, 0.8509], ["Zn", 0.0013, 0.3381, 0.6368], ["O", 0.0873, 0.0206, 0.8059], ["O", 0.6704, 0.6302, 0.724], ["N", 0.8333, 0.6685, 0.6225], ["Zn", 0.2443, 0.4653, 0.8399], ["N", 0.5797, 0.7143, 0.667], ["Zn", 0.6787, 0.2664, 0.7495], ["O", 0.1567, 0.8196, 0.9644], ["Zn", 0.737, 0.9716, 0.7001], ["N", 0.3142, 0.6456, 0.9594], ["O", 0.8477, 0.4495, 0.6723], ["O", 0.8367, 0.1846, 0.6191], ["N", 0.3535, 0.5371, 0.708], ["Zn", 0.2628, 0.3246, 0.8855], ["Zn", 0.316, 0.9781, 0.9466], ["O", 0.6534, 0.0339, 0.9097], ["Ta", 0.5515, 0.2518, 0.8533], ["O", 0.3357, 0.8221, 0.735], ["Zn", 0.9368, 0.6276, 0.7388], ["Zn", 0.0341, 0.0973, 0.7685], ["N", 0.1512, 0.2211, 0.7382], ["Zn", 0.997, 0.8271, 0.9447], ["Zn", 0.3441, 0.6742, 0.8913], ["N", 0.6192, 0.1139, 0.7744], ["Zn", 0.8403, 0.5068, 0.6343], ["O", 0.1677, 0.9806, 0.92], ["O", 0.0084, 0.4648, 0.8123], ["Zn", 0.5222, 0.9552, 0.7481], ["O", 0.1757, 0.5979, 0.6749], ["Zn", 0.6762, 0.1585, 0.9403], ["O", 0.3016, 0.4111, 0.8066], ["Zn", 0.3677, 0.2152, 0.6841], ["Zn", 0.0904, 0.6168, 0.8448], ["O", 0.3393, 0.1836, 0.6189], ["O", 0.6658, 0.5284, 0.9118], ["Zn", 0.8364, 0.5145, 0.9472], ["O", 0.9118, 0.9797, 0.69], ["N", 0.5122, 0.1946, 0.8905], ["O", 0.6636, 0.832, 0.9613], ["O", 0.3403, 0.0823, 0.7147], ["Zn", 0.6635, 0.3727, 0.6909], ["Zn", 0.5269, 0.3232, 0.9207], ["Ta", 0.1803, 0.1563, 0.9363], ["N", 0.9467, 0.1898, 0.7936], ["O", 0.0604, 0.7109, 0.7703], ["O", 0.0188, 0.6598, 0.9177], ["O", 0.1727, 0.3477, 0.6197], ["Zn", 0.9853, 0.2346, 0.8851], ["O", 0.4337, 0.8696, 0.6772], ["O", 0.0131, 0.5055, 0.62], ["Zn", 0.5098, 0.3388, 0.6373], ["Zn", 0.6676, 0.5834, 0.8746], ["Zn", 0.0008, 0.327, 0.9442], ["O", 0.6655, 0.3235, 0.9554], ["O", 0.492, 0.9931, 0.9598], ["O", 0.5106, 0.9852, 0.6196]]}, "definitions": "The barrier for holes is the channel's valence edge less the insulator's, and that for electrons is the insulator's conduction edge less the channel's. By our own rule, the glass's valence edge passes over one filled level for every 20 anions, which in oxides usually puts it 0.2 to 0.7 eV under the highest, and with nitrogen can put it further. Its conduction edge passes over up to as many empty levels that are spread over fewer than ten atoms.", "run_times": ["r²SCAN and HSE06 on the channel's crystal (4 atoms): 11 s on 16 vCPUs (Intel Xeon).", "melt, quench and vibrations of the glass with PET-MAD, 6 runs (140 atoms): 3,930 to 4,071 s each on 4 vCPUs (AMD EPYC).", "r²SCAN relaxation of the glass in the DFT code, 6 runs (140 atoms): 336 to 2,081 s each on 16 vCPUs (AMD EPYC, Intel Xeon).", "levels of the glass in the DFT code, once with HSE06 and twice with dielectric-dependent PBE0, 6 runs (140 atoms): 704 to 1,153 s each on 16 vCPUs (AMD EPYC).", "melt and quench of the insulator on the channel with PET-MAD, 10 runs (316 atoms): 930 to 1,971 s each on 16 vCPUs (AMD EPYC, Intel Xeon).", "r²SCAN relaxation of the stack in the DFT code, 10 runs (406 atoms): 478 to 844 s each on 16 vCPUs (AMD EPYC, Intel Xeon)."]}